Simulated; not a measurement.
{"formula": "YIn3S6", "space_group": "P2_1/m", "property": "point defect", "of": {"defect": "Y vacancy"}, "method": {"name": "r²SCAN supercell at one k-point, searched from several starting structures in PBEsol, corrected for its size, and set against HSE06's band edges", "program": "VASP 6.6.1, with our DFT code for the band edges and the permittivity, and pydefect 0.10.1 for the correction"}, "notes": ["Charges from +1 to −3 were calculated, in a supercell of 60 atoms whose images lie 10.8 Å apart. There, at one mean-value k-point, away from Γ, VASP relaxed 37 defect structures with PBEsol, and then, with r²SCAN, the best at each charge that the defect held. A relaxation stops, often at its first step in the second functional, once it is predicted to gain under 4 meV more in the first or 8 meV in the second, and that gain is counted. One that runs out of steps may have up to 50 meV left. The size correction (after Kumagai and Oba) uses a static permittivity of 17 to 22 by axis.", "At a charge of −1 or above, the vacancy's holes can bond the anions around it in many ways. So further starting structures brought those anions together, or moved one towards the empty site. The most promising new structures, if any, were also relaxed in r²SCAN, and count where it finds them clearly lower. A still lower one isn't ruled out.", "Only the nearest neighbours are listed, so longer bonds may be left out.", "The remaining notes are on the crystal's structure and ground state.", "The gap in r²SCAN is typically 20 to 30% too narrow, by our tests."], "caution": "Some of these results are doubtful; see the notes after them.", "structure": {"cell": {"a": 10.85, "b": 3.852, "c": 11.221, "beta": 111.95}, "sites": [["Y", "2e", 0.2019, 0.25, 0.051], ["In", "2e", 0.334, 0.25, 0.4387], ["In", "2e", 0.5962, 0.25, 0.1692], ["In", "2e", 0.9824, 0.25, 0.7048], ["S", "2e", 0.1049, 0.25, 0.4515], ["S", "2e", 0.2396, 0.25, 0.7976], ["S", "2e", 0.5616, 0.25, 0.3961], ["S", "2e", 0.5895, 0.25, 0.9283], ["S", "2e", 0.7606, 0.25, 0.7449], ["S", "2e", 0.9631, 0.25, 0.101]], "relaxed_in": "r²SCAN", "starting_structure": "a calculated one from the Alexandria database"}, "values": {"host_band_gap_eV": 1.98, "stable_charges": [1, -1, -3], "further_charges_may_be_stable": true, "transition_levels": [{"charges": "+1/-1", "above_valence_band_eV": 0.89, "below_conduction_band_eV": 1.09}, {"charges": "-1/-3", "above_valence_band_eV": 1.31, "below_conduction_band_eV": 0.66}], "formation_energy_with_fermi_level_at_valence_band_top_eV": {"+1": -0.04, "-1": 1.74, "-3": 4.36}, "formation_energy_with_fermi_level_in_mid_gap_eV": 0.75, "growth_for_these_energies": {"favours_the_defect": "most", "chemical_potentials_from_elements_at_0_K_eV": {"Y": -6.02}, "in_equilibrium_with": ["the phases into which the crystal would decompose, in its place", "elemental S", "solid Y₂S₃ (structure by analogy)"]}, "opposite_growth": {"chemical_potentials_from_elements_at_0_K_eV": {"Y": -4.48}, "in_equilibrium_with": ["the phases into which the crystal would decompose, in its place", "solid In₂S₃ from the Materials Project", "solid Y₂S₃ (structure by analogy)", "solid InS from the Materials Project"], "adds_to_formation_energy_eV": 1.54}}, "ground_state": {"method": "r²SCAN", "program": "our DFT code", "energy_above_hull_meV_per_atom": 34, "magnetic_order": "none"}, "notes_on_the_results": {"notes": ["Aligned by the mean electrostatic potential, HSE06's valence-band top lies 0.37 eV below r²SCAN's, and its conduction-band bottom 0.04 eV above r²SCAN's, whose gap is 1.57 eV with the supercell's settings. Unless it is said below, a deep level stays put while those edges move, so its depth changes by that edge's shift.", "The level (+1/−1) is where those two charges cross, but the charge 0 may be stable between them, since its hole might trap itself in so polar a crystal, and no distortion that would trap it was calculated. The charge of +1 may not be stable at all, since the state at a charge of 0 may lie lower. The level (−1/−3) takes more than one electron at once (negative U), and there the charge −2 lies 0.51 eV higher with its hole self-trapped (and its self-interaction taken out).", "At a charge of −3, its 8 nearest S (at first 2.75 to 3.02 Å away) move by up to 0.5 Å outwards. At a charge of −1, its 8 nearest S (at first 2.75 to 3.02 Å away) move by up to 0.5 Å outwards and 0.5 Å inwards, and two S have formed a bond of 2.10 Å. At a charge of +1, one In atom nearby moves 1.1 Å away from the site, and then has 4 S at 2.43 to 2.54 Å, while one other In atom moves 0.6 Å, and 4 atoms have between them formed 2 S–S bonds of 2.08 Å.", "These energies put the crystal 34 meV per atom above its competing phases of other formulas, so it is taken as level with them, which narrows the chemical potentials' range or fixes them.", "These further numbers aren't settled. The distortion that traps the hole costs 0.54 eV, so that its light would peak at 0.63 eV. With a calculated band mass of 1.2 free-electron masses, a hydrogen-like model would bind the hole at a charge of 0 by roughly 0.04 eV.", "With the Fermi level at the valence-band top, the formation energy is 3.56 eV at a charge of −2. By these runs that charge is never stable.", "With the Fermi level less than 0.04 eV above the valence-band top, or less than 0.52 eV below the conduction-band bottom, its energy is below zero, so it would form until it had pushed the Fermi level back."], "on_the_method": {"known_error": "This sort of defect wasn't checked systematically, but donors' levels deeper than 0.1 eV were 0.4 eV from measured ones on average, and anion vacancies' 0.6 eV; formation energies were 0.5 eV off for Schottky and Frenkel pairs, nearly all in halides, and a like calculation of neutral oxygen vacancies was 0.8 eV off."}}, "run_times": {"this_property": ["Our DFT code, r²SCAN single point (20 atoms, 24 k-points): 14 s on 4 vCPUs (Intel Xeon 6975P-C).", "Our DFT code, HSE06 single point with band energies (20 atoms, 30 k-points, bands at 3 k-points): 3.9 min on 16 vCPUs (AMD EPYC).", "Our DFT code, r²SCAN single point with band energies (20 atoms, 48 k-points, bands at 4 k-points): 21 s on 4 vCPUs (Intel Xeon).", "Our DFT code, r²SCAN DFPT Γ-point phonons, permittivity and Born charges with their ground state (20 atoms, 40 k-points, further k-points of its own for the field's response): 5.2 min on 4 vCPUs (AMD EPYC).", "pydefect, finite-size charge corrections, 44 runs: 2 to 3 s each on 4 vCPUs, summing to 95 s.", "Its runs, timed or not, include those on the perfect crystal, and any on an element, but not those behind its hull of competing phases."]}}